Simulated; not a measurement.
{"material": "amorphous Al₆₆Si₃₄ oxynitride with 42% N", "family": "silicate glasses and oxynitrides", "design": {"base": "Al", "second": "Si", "second_percent": 34, "third": null, "third_percent": 0, "fourth": null, "fourth_percent": 0, "nitrogen": 42}, "nominal_atomic_percent": {"Al": 27.73, "N": 24.35, "O": 33.63, "Si": 14.28}, "method": "One cell of this glass, which learned potentials quenched from the melt and DFT then relaxed. One cell's values scatter about the glass's. Springs kept the hot anions from pairing. So fast a quench leaves more disorder than a real glass has, and the composition may really crystallise or unmix. VASP then calculated the cells in r²SCAN+rVV10 at one k-point, without spin. A cell counts as relaxed if no force is over 0.15 eV/Å. A learned potential proposes how the ions follow a strain or a field, and directions in which it slides are pinned. That can leave one cell's modulus a fifth too high. The moduli are Voigt's averages, an upper bound. Neighbours are counted within 1.32 times the cation's usual distance to its three nearest anions, and their means are over the cations. The mean bond length averages each kind of bond's median. The formation energy is from the elements' crystals and molecules, whose runs had their own cutoff and k-meshes, with no correction. The electrons' responses are plain r²SCAN's. The spectrum is of independent electrons on a finer mesh, with the empty bands raised by HSE06's shift. Tauc's line is fitted where α is 30,000 to 200,000 per cm, and no gap is given where it ends well below the cells' lowest transitions. The index is at 633 nm, from ε∞ in a finite field, with that spectrum's dispersion.", "check_against_measurements": {"summary": "Against measurements on dense films and bulk glasses of oxides and oxynitrides, this method's mean error, and its root-mean-square error in a change, were: density 1% low and 5% (45 cases); Young's modulus 18% low and 21% (29 cases); index 1% high and 3% (34 cases); dielectric constant κ 3% low and 37% (76 cases); Tauc gap 13% low and 23% (31 cases, and 1 with no value). Over amorphous materials of all sorts, they were 1% high and 2% for 50 bond lengths, and 1% high and 13% for 53 coordination numbers. No formation energy or thermal conductivity was compared.", "properties": {"density": {"bar": "met", "least_change_taken_as_resolved": "12%"}, "Young's modulus": {"bar": "missed, with an error in a change of 21% (23% among films), against a bar of 11% and 64% for predicting no change", "least_change_taken_as_resolved": "26%"}, "refractive index": {"bar": "missed, with an error in a change of 4.1% among films, against a bar of 3.5% and 19% for predicting no change", "least_change_taken_as_resolved": "7%"}, "dielectric constant κ": {"bar": "missed, with an error in a change of 37% (45% among films), against a bar of 15% and 90% for predicting no change", "least_change_taken_as_resolved": "57%"}, "Tauc gap": {"bar": "missed, with an error in a change of 23%, against a bar of 9% and 39% for predicting no change", "least_change_taken_as_resolved": "26%"}, "mean bond length": {"bar": "missed, with an error in a change of 2.7% among films, against a bar of 2% and 22% for predicting no change", "least_change_taken_as_resolved": "4%"}, "mean coordination number": {"bar": "missed, with an error in a change of 13% (15% among films), against a bar of 10% and 69% for predicting no change", "least_change_taken_as_resolved": "17%"}}}, "atoms_in_the_cell": {"Al": 28, "N": 24, "O": 34, "Si": 14}, "density_g_per_cm3": 3.012, "youngs_modulus_gpa": 164.165, "mean_coordination": 4.238, "mean_bond_length_angstrom": 1.79, "formation_energy_ev_per_atom": -2.28, "static_dielectric_constant": 8.979, "refractive_index": 1.819, "tauc_gap_ev": 4.787, "bulk_modulus_gpa": 113.854, "shear_modulus_gpa": 65.161, "electronic_dielectric_constant": 3.235, "hse06_gap_between_levels_at_gamma_ev": 4.258, "failures": [], "structure_from_the_learned_potential": {"cubic_cell_side_angstrom": 10.398, "positions_angstrom": {"Al": [[2.344, 7.366, 5.287], [7.924, 4.784, 0.623], [4.141, 2.044, 9.907], [8.994, 7.868, 6.532], [1.603, 9.856, 4.098], [6.709, 7.584, 9.306], [2.726, 10.11, 7.007], [1.292, 2.429, 3.289], [2.784, 8.793, 9.993], [1.287, 4.438, 5.68], [10.158, 9.659, 7.768], [5.241, 7.541, 5.535], [1.405, 6.229, 0.063], [5.303, 9.922, 0.756], [3.616, 8.157, 2.525], [7.765, 2.605, 6.519], [4.329, 6.258, 7.767], [0.673, 1.853, 6.124], [10.068, 3.89, 8.519], [5.602, 4.411, 5.841], [3.148, 4.191, 1.639], [10.39, 4.538, 2.45], [6.236, 8.803, 3.411], [8.377, 6.549, 3.547], [9.497, 2.613, 0.668], [4.087, 0.926, 2.715], [9.192, 6.398, 8.841], [7.622, 5.677, 6.649]], "N": [[6.953, 1.095, 5.942], [3.033, 2.762, 2.831], [4.761, 4.483, 4.247], [9.058, 9.609, 6.328], [5.813, 6.096, 6.562], [1.399, 6.151, 6.237], [1.088, 0.535, 7.421], [2.682, 3.129, 5.728], [1.519, 10.263, 10.057], [8.02, 1.476, 0.238], [0.192, 8.872, 3.539], [10.386, 7.815, 7.838], [6.45, 3.795, 10.299], [9.97, 6.28, 2.783], [2.923, 2.078, 8.529], [2.289, 7.242, 3.428], [9.392, 9.846, 1.395], [4.641, 1.501, 4.372], [0.532, 5.545, 9.036], [5.098, 7.349, 3.636], [1.005, 7.88, 0.874], [4.111, 8.539, 0.777], [5.64, 1.109, 9.203], [4.612, 5.356, 1.617]], "O": [[4.484, 0.258, 6.733], [5.801, 9.295, 5.091], [9.291, 1.838, 5.84], [5.03, 3.158, 6.95], [3.329, 4.815, 7.837], [3.015, 9.909, 3.037], [3.744, 7.479, 6.458], [5.28, 6.185, 9.379], [7.858, 7.287, 7.866], [1.102, 1.128, 4.476], [8.786, 3.945, 1.932], [6.947, 9.217, 0.125], [0.271, 2.282, 9.439], [5.691, 10.139, 2.473], [3.526, 9.66, 8.564], [0.658, 3.936, 4.057], [4.23, 1.05, 0.946], [7.339, 4.104, 5.773], [7.917, 8.308, 3.163], [8.867, 5.051, 7.689], [7.005, 5.67, 2.897], [1.591, 5.003, 1.343], [2.475, 7.175, 8.969], [0.469, 3.441, 6.945], [8.387, 6.706, 5.35], [9.148, 4.02, 10.018], [3.824, 3.763, 10.369], [0.408, 2.555, 1.839], [7.959, 6.467, 10.223], [5.859, 8.796, 8.25], [7.858, 2.57, 8.214], [8.487, 0.29, 3.832], [2.164, 9.176, 5.627], [9.402, 9.664, 9.444]], "Si": [[5.499, 0.554, 5.429], [6.984, 2.287, 9.538], [5.373, 5.662, 3.099], [0.759, 7.466, 2.707], [8.258, 10.234, 0.185], [3.832, 3.025, 4.357], [1.204, 6.618, 7.859], [0.265, 9.367, 0.348], [5.137, 4.843, 0.067], [8.434, 0.455, 5.457], [3.43, 3.264, 7.321], [1.461, 1.269, 8.977], [5.1, 10.198, 8.253], [9.14, 9.468, 3.007]]}}, "structure_relaxed_by_dft": {"cubic_cell_side_angstrom": 10.381, "positions_angstrom": {"Al": [[2.34, 7.351, 5.263], [7.909, 4.795, 0.68], [4.142, 2.049, 9.885], [8.98, 7.84, 6.527], [1.601, 9.842, 4.079], [6.694, 7.575, 9.289], [2.721, 10.055, 6.994], [1.288, 2.408, 3.274], [2.78, 8.768, 9.993], [1.276, 4.427, 5.671], [10.14, 9.64, 7.748], [5.242, 7.542, 5.547], [1.417, 6.211, 0.049], [5.295, 9.897, 0.757], [3.616, 8.142, 2.518], [7.77, 2.616, 6.509], [4.296, 6.271, 7.767], [0.69, 1.851, 6.112], [10.035, 3.876, 8.515], [5.583, 4.414, 5.846], [3.136, 4.181, 1.636], [10.374, 4.524, 2.446], [6.23, 8.793, 3.408], [8.359, 6.533, 3.532], [9.477, 2.612, 0.674], [4.089, 0.933, 2.705], [9.175, 6.377, 8.841], [7.599, 5.673, 6.65]], "N": [[6.948, 1.098, 5.956], [3.037, 2.747, 2.823], [4.75, 4.484, 4.242], [9.041, 9.58, 6.307], [5.789, 6.09, 6.571], [1.396, 6.14, 6.21], [1.095, 0.526, 7.412], [2.664, 3.105, 5.718], [1.519, 10.248, 10.054], [7.998, 1.482, 0.248], [0.199, 8.855, 3.514], [10.365, 7.796, 7.833], [6.441, 3.808, 10.283], [9.943, 6.267, 2.749], [2.913, 2.085, 8.52], [2.293, 7.216, 3.409], [9.359, 9.812, 1.385], [4.651, 1.505, 4.357], [0.536, 5.523, 9.014], [5.102, 7.333, 3.647], [1.015, 7.863, 0.859], [4.121, 8.505, 0.779], [5.639, 1.129, 9.168], [4.589, 5.358, 1.613]], "O": [[4.46, 0.261, 6.715], [5.8, 9.291, 5.086], [9.286, 1.836, 5.83], [5.013, 3.142, 6.931], [3.322, 4.81, 7.821], [3.024, 9.89, 3.036], [3.73, 7.49, 6.45], [5.266, 6.19, 9.368], [7.843, 7.263, 7.857], [1.1, 1.121, 4.468], [8.771, 3.9, 1.963], [6.93, 9.205, 0.107], [0.252, 2.273, 9.424], [5.694, 10.127, 2.466], [3.523, 9.648, 8.564], [0.666, 3.923, 4.043], [4.235, 1.046, 0.935], [7.319, 4.106, 5.761], [7.904, 8.289, 3.158], [8.842, 5.036, 7.682], [6.994, 5.66, 2.832], [1.58, 4.991, 1.339], [2.483, 7.153, 8.952], [0.471, 3.434, 6.947], [8.368, 6.687, 5.335], [9.132, 4.038, 10.032], [3.814, 3.758, 10.351], [0.423, 2.524, 1.814], [7.938, 6.466, 10.223], [5.86, 8.788, 8.21], [7.876, 2.573, 8.209], [8.47, 0.293, 3.826], [2.142, 9.153, 5.606], [9.387, 9.668, 9.418]], "Si": [[5.496, 0.567, 5.426], [6.976, 2.303, 9.528], [5.358, 5.655, 3.09], [0.763, 7.443, 2.682], [8.239, 10.226, 0.176], [3.829, 3.017, 4.349], [1.2, 6.596, 7.837], [0.26, 9.349, 0.345], [5.121, 4.847, 0.068], [8.421, 0.457, 5.454], [3.413, 3.254, 7.312], [1.458, 1.267, 8.969], [5.094, 10.193, 8.234], [9.124, 9.449, 3.003]]}}, "run_times": ["melt and quench on the learned potential PET-MAD-S 1.6 (with VASP's single points, to correct its pressure), 6 runs (100 atoms): 5,407 to 8,037 s each on 4 vCPUs (AMD EPYC).", "r²SCAN+rVV10 relaxation in VASP, 6 runs (100 atoms): 181 to 380 s each on 16 vCPUs (AMD EPYC, Intel Xeon).", "r²SCAN response to a field in VASP, 4 runs (100 atoms): 422 to 983 s each on 16 vCPUs (AMD EPYC, Intel Xeon).", "r²SCAN+rVV10 force constants in VASP, 4 runs (100 atoms): 369 to 689 s each on 16 vCPUs (AMD EPYC, Intel Xeon).", "r²SCAN+rVV10 elastic constants in VASP, 6 runs (100 atoms): 587 to 1,002 s each on 16 vCPUs (AMD EPYC, Intel Xeon).", "HSE06 levels in VASP, 4 runs (100 atoms): 99 to 146 s each on 16 vCPUs (AMD EPYC, Intel Xeon).", "r²SCAN optical spectrum in VASP, 4 runs (100 atoms): 317 to 472 s each on 16 vCPUs (AMD EPYC, Intel Xeon)."]}